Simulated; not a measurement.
{"formula": "NaAg2Np3S8", "space_group": "R3m", "property": "Mössbauer parameters", "of": {"nucleus": "237Np"}, "method": {"name": "r²SCAN+rVV10", "program": "dft", "known_error": "In our tests its isomer shifts missed 6 measured ones by 6 mm/s on average, of a range of 92."}, "notes": ["The parameters are for atoms at rest. They are calculated with harder PAW data than usual. Velocities are for the γ ray of 59.54 keV. The coupling is eQVzz, for the ground level's tabulated quadrupole moment Q of +3886 mb (Stone, IAEA, INDC(NDS)-0833, 2021).", "The isomer shift is against NpAl₂, from the density at the nucleus by a straight line that is fitted to the measured shifts of 6 sites. So few sites, of which only one is in a metal, make the known error itself unsure. The one of Np(VI) was missed by 16 mm/s when it was left out of the fit. We haven't compared this nucleus's calculated couplings with measured ones.", "Spin–orbit coupling is left out, which can move the gradients at and beside Np. In our tests it moved some heavy elements' by next to nothing, and Bi's in Bi₂Se₃ by over half.", "The gradients are those of the magnetic state, whose order, uneven filling of the orbitals or slight distortion can give a site a gradient or an asymmetry that the structure's symmetry forbids.", "The remaining notes are on the crystal's structure and ground state.", "A partly filled 5f shell has several states in r²SCAN, and a calculation can end in one that is up to 0.1 eV per atom above the lowest, with another gap and another ranking of the magnetic orders.", "The ground state's moments on neptunium are the spins alone, without the orbital moments that spin–orbit coupling brings. The real moments on neptunium, and their order, may be quite different, or they may vanish.", "r²SCAN+rVV10 can give a metal moments that are too large, or that the real one lacks, and can choose the wrong order."], "caution": "The crystal's structure or ground state is in some doubt; see the notes after the results.", "values": {"sites": {"Np": {"isomer_shift_mm_per_s": -4, "quadrupole_coupling_mm_per_s": null}}}, "structure": {"cell": {"a": 8.17, "c": 17.919}, "sites": [["Na", "3a", 0, 0, 0], ["Ag", "3a", 0, 0, 0.2173], ["Ag", "3a", 0, 0, 0.5986], ["Np", "9b", 0.1673, 0.8327, 0.4373], ["S", "3a", 0, 0, 0.3601], ["S", "3a", 0, 0, 0.8481], ["S", "9b", 0.1492, 0.8508, 0.6899], ["S", "9b", 0.174, 0.826, 0.1805]], "relaxed_in": "r²SCAN+rVV10", "starting_structure": "a calculated one from the Alexandria database"}, "ground_state": {"method": "r²SCAN+rVV10", "program": "dft", "energy_above_hull_meV_per_atom": 92, "magnetic_order": "antiferromagnetic", "kind_of_order_is_decided_in_this_method": false}, "notes_on_the_results": {"notes": ["At Np the calculation gives a quadrupole coupling eQVzz of +41.43 to +57.81 mm/s, from Vzz = +21.2 to +29.5 and η = 0.43 to 0.58, with Vzz in 10²¹ V/m².", "No quadrupole coupling is given as a value, since the f shell may be partly filled, and this calculation can't be relied on for which of its orbitals are filled.", "No hyperfine field is given, since at Np it usually comes mostly from the 5f electrons' orbital moment, which needs spin–orbit coupling.", "The remaining notes are on the crystal's structure and ground state.", "The magnetic order is undecided, since the lowest states are too close to rank with confidence.", "In its magnetic order, a distortion strains the crystal by up to 2.1% and shifts atoms by up to 0.07 Å, which is averaged out in the structure that is given.", "The ground state's Fermi level lies about 0.3 eV below a gap of about 0.4 eV, with 2 holes between them for every 28 atoms. r²SCAN puts the filled 5f levels of neptunium too high and the empty ones too low, which can close a gap."]}, "run_times": {"this_property": ["r²SCAN+rVV10 single point with electric field gradients, with its SCF unconverged (28 atoms, 160 k-points, spin-polarised, 800 eV cutoff): 34 min on 32 vCPUs (Intel Xeon).", "r²SCAN+rVV10 single point with electric field gradients, with its SCF unconverged (28 atoms, 75 k-points, spin-polarised, 800 eV cutoff): 49 min on 16 vCPUs (AMD EPYC).", "r²SCAN+rVV10 single point with electric field gradients, 2 runs (28 atoms, spin-polarised, 800 eV cutoff): 36 min (75 k-points) and 60 min (160 k-points) on 32 vCPUs (Intel Xeon).", "Together these used 82 vCPU-hours."]}}